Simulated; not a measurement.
{"formula": "Cs5Nb2S4Br9", "space_group": "Immm", "property": "dielectric response", "method": {"name": "r²SCAN perturbation theory for the field, and r²SCAN+rVV10 finite displacements for the vibrations, at 0 K", "program": "dft", "known_error": "In our tests against measurements, in r²SCAN, electronic permittivities under 5, in transition metals' compounds, were typically 10% off (4 crystals), and static ones under 20 were 4% off (85, mostly measured at room temperature)."}, "notes": ["The indices and the reflectance, at normal incidence, hold well below the gap and above the vibrations, and the polarisability is by Clausius and Mossotti's relation. A single permittivity is a mean over directions, and the single index and the reflectance follow from the mean electronic permittivity. The principal indices are listed lowest first, and the birefringence is their spread.", "Tensors have x along a and y in the plane of a and b, and a Born tensor is that of the atom at its site's listed position, with a row for each direction of the field. An element's sites are numbered in the structure's order.", "The listed frequencies are harmonic, at Γ and transverse, with each degenerate set given once. Stability away from Γ wasn't calculated.", "The remaining notes are on the crystal's structure and ground state.", "The gap in r²SCAN+rVV10 is typically 20 to 30% too narrow, by our tests."], "values": {"static_permittivity": 5.86, "electronic_permittivity": 3.44, "ionic_permittivity": 2.41, "refractive_index": 1.86, "principal_refractive_indices": [1.819, 1.836, 1.91], "birefringence": 0.091, "reflectance_below_the_gap": 0.09, "electronic_polarisability_Å3_per_formula_unit": 72.0, "static_permittivity_tensor": [[5.97, 0, 0], [0, 5.8, 0], [0, 0, 5.8]], "electronic_permittivity_tensor": [[3.31, 0, 0], [0, 3.37, 0], [0, 0, 3.65]], "born_charges_e": [{"site": "Cs1", "mean": 1.39, "tensor": [[1.19, 0, 0], [0, 1.88, 0], [0, 0, 1.1]]}, {"site": "Cs2", "mean": 1.34, "tensor": [[1.34, 0, 0], [0, 1.31, -0.23], [0, -0.32, 1.37]]}, {"site": "Nb", "mean": 2.02, "tensor": [[1.73, 0, 0], [0, 2.1, 0], [0, 0, 2.22]]}, {"site": "S", "mean": -0.25, "tensor": [[-0.48, 0.83, 0], [0.31, -0.14, 0], [0, 0, -0.15]]}, {"site": "Br1", "mean": -1.29, "tensor": [[-1.2, 0, 0], [0, -1.39, 0], [0, 0, -1.26]]}, {"site": "Br2", "mean": -1.05, "tensor": [[-0.64, 0, 0], [0, -1.61, 0.31], [0, 0.39, -0.89]]}, {"site": "Br3", "mean": -1.08, "tensor": [[-1.09, 0, -0.56], [0, -0.75, 0], [-0.63, 0, -1.39]]}], "infrared_active_frequencies_cm-1": [22, 29, 43, 52, 56, 56, 65, 68, 71, 72, 80, 86, 92, 99, 111, 124, 127, 133, 143, 153, 168, 187, 303, 338, 347, 580], "permittivity_that_each_adds": [0.08, 0.0, 0.04, 0.15, 0.48, 0.13, 0.12, 0.25, 0.12, 0.23, 0.01, 0.1, 0.2, 0.04, 0.01, 0.02, 0.01, 0.01, 0.16, 0.06, 0.03, 0.1, 0.02, 0.01, 0.02, 0.01], "other_optical_frequencies_cm-1": [39, 41, 45, 48, 51, 54, 57, 60, 67, 68, 72, 84, 97, 104, 105, 108, 113, 124, 128, 129, 132, 144, 150, 165, 228, 251, 290, 301, 309, 322, 589], "highest_polar_longitudinal_frequency_cm-1": 582}, "structure": {"cell": {"a": 7.421, "b": 10.999, "c": 16.465}, "sites": [["Cs", "2a", 0, 0, 0], ["Cs", "8l", 0, 0.2754, 0.3409], ["Nb", "4j", 0.5, 0, 0.4122], ["S", "8n", 0.2389, 0.4085, 0], ["Br", "2b", 0, 0.5, 0.5], ["Br", "8l", 0, 0.2525, 0.1282], ["Br", "8m", 0.2547, 0, 0.2914]], "relaxed_in": "r²SCAN+rVV10", "starting_structure": "a calculated one from the Materials Project"}, "ground_state": {"method": "r²SCAN+rVV10", "program": "dft", "energy_above_hull_meV_per_atom": 0, "magnetic_order": "none"}, "notes_on_the_results": {"notes": ["Of the 2.41 that the ions add to the mean permittivity, 0.48 comes from the vibration at 56 cm⁻¹ (kinetic energy 47% Cs, 30% Br, 11% Nb and 11% S), 0.25 from that at 68 cm⁻¹ (60% Cs and 28% Br) and 0.23 from that at 72 cm⁻¹ (63% Br and 30% Cs). The lowest vibration that adds 0.1 or more is at 52 cm⁻¹ (76% Cs and 17% Br), and adds 0.15. The polar vibrations' mean frequency, weighted by what each adds and taken over inverse squares, is 69 cm⁻¹. That leaves out those under 43 cm⁻¹, which together add only 0.08.", "The lowest optical vibration's kinetic energy is 59% Cs and 37% Br, and the highest one's 99% S.", "The structure's symmetry forbids piezoelectricity."]}, "run_times": {"this_property": ["r²SCAN+rVV10 finite-difference Γ-point phonons with their ground state (20 atoms, 24 k-points): 1.9 min on 16 vCPUs (AMD EPYC).", "r²SCAN DFPT permittivity and Born charges with their ground state (20 atoms, 24 k-points, further k-points of its own for the field's response): 22 s on 16 vCPUs (AMD EPYC).", "Together these used 36 vCPU-minutes."]}}